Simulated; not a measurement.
{"material": "amorphous TiO₂", "defect": "N in place of O", "method": "These results are calculated by density functional theory, in the hybrid HSE06 unless a key names another functional. The film is modelled by 6 periodic cells, with no surface, which were chosen from 8 for a low energy and a wide gap. First the learned potential PET-MAD-S 1.6 quenched them from the melt at about 50 K/ps, with springs to keep hot anions from pairing. r²SCAN then aged each by keeping whichever of over 100 local disturbances lowered it, and r²SCAN+rVV10 relaxed it to zero stress. Plain r²SCAN then relaxed its atoms once more. Each site is a random O atom of a cell. The film only relaxes about the defect, and isn't melted or annealed with it, so an impurity that was there during growth may be bonded otherwise. Our plane-wave PAW DFT code relaxed each charge at fixed volume and spin, first in r²SCAN (500 eV) from distorted starts and from the neighbouring charges' structures, and then in HSE06 (450 eV) from the best of those, at Γ. Spin–orbit coupling and zero-point motion are left out. Charged cells have Kumagai and Oba's correction, and vertical levels that of Gake et al., both in our own code, with the film's dielectric constants from perturbation theory in r²SCAN, at Γ in one to three of its cells.", "known_error": "In our tests, mostly on vacancies, H and main-group guests in oxides and nitrides, a site's thermodynamic level in HSE06 moved by 0.05 eV in VASP at the same structures (root mean square), by 0.2 in a cell four times as large, and by 0.2 with 60% more starts, which moved a mean of six sites by 0.1. Most hardly moved, and a few by 1 eV or more. Those starts moved HSE06's vertical levels by 0.4 eV, and formation energies in both HSE06 and r²SCAN by 0.2, apart from two sites in Si₃N₄. Where we compared them, HSE06's gaps of such cells lay from about 1.5 eV under measured ones (SiO₂ and AlN) to about 1 over (Nb₂O₅), so whether a level near an edge is in a real film's gap isn't settled.", "check_against_measurements": "In HSE06, eleven vertical levels in amorphous oxides were 0.9 eV from measured absorption, photoemission and detrapping energies (root mean square), which misses our bar of 0.6, though an absorption also has the attraction that these leave out. The error in a change was 1.2 eV, against 2.1 for predicting none. HSE06's thermodynamic levels in two silicate glasses failed against redox potentials in melts: under 80% of pairs were in order, and changes were worse than predicting none. A melt compensates each charge and these cells don't, and the errors follow the defect's charge, by about 1 eV for each unit.", "definitions": "A level is the Fermi level at which two relaxed charges are equal in energy, whatever barrier lies between them. A vertical level keeps the atoms of its first charge, and has no attraction between electron and hole. Each method's edges are its own highest filled and lowest empty levels of the same cell with nothing added. They can be tail states, and they and the film's own traps can lie on the miscoordinated atoms that a fast quench leaves. U is the level at which a charge gains an electron less that at which it loses one. It is given only at sites where every carrier is on or beside the defect, so its mean needn't be the difference of the mean levels. A carrier counts as spread if under about half of it lies in a sphere of 15 atoms' volume. So small a cell can't hold a shallow, hydrogen-like state. A state with no unpaired electron is spin-restricted. Each method has its own state of each charge, which is the lowest that it found, except that one with a spread carrier has to be 0.7 eV lower to count, and one with a carrier trapped elsewhere 0.5 eV. Charges that weren't tried can be lower, as the film itself can trap further carriers. A bond is any contact within 0.45 Å of the covalent radii's sum that no third atom bridges at over 80°. Formation energies have the Fermi level at the method's own valence edge, and exchange atoms with N₂ molecules and O₂ molecules. They leave out what the glass itself gained, where undoing the defect shows a gain.", "charges_tried": ["+1", "0", "−1"], "sites": 6, "levels": [{"charges": "+1/0", "above_valence_edge_in_hse06_ev": {"mean": 2.87, "standard_deviation": 0.31, "sites": 6}, "below_conduction_edge_in_hse06_ev": {"mean": 1.37, "standard_deviation": 0.31, "sites": 6}, "above_valence_edge_by_site_in_hse06_ev": [2.78, 2.58, 3.23, 3.13, 2.48, 3.04], "above_valence_edge_in_r2scan_ev": {"mean": 1.94, "standard_deviation": 0.3, "sites": 6}}, {"charges": "0/−1", "above_valence_edge_in_hse06_ev": {"mean": 1.92, "standard_deviation": 0.16, "sites": 6}, "below_conduction_edge_in_hse06_ev": {"mean": 2.32, "standard_deviation": 0.14, "sites": 6}, "above_valence_edge_by_site_in_hse06_ev": [1.83, 2.0, 2.22, 1.88, 1.85, 1.76], "above_valence_edge_in_r2scan_ev": {"mean": 1.21, "standard_deviation": 0.17, "sites": 6}}, {"charges": "+1/−1", "above_valence_edge_in_hse06_ev": {"mean": 2.4, "standard_deviation": 0.2, "sites": 6}, "below_conduction_edge_in_hse06_ev": {"mean": 1.84, "standard_deviation": 0.19, "sites": 6}, "above_valence_edge_by_site_in_hse06_ev": [2.31, 2.29, 2.72, 2.51, 2.16, 2.4], "above_valence_edge_in_r2scan_ev": {"mean": 1.57, "standard_deviation": 0.2, "sites": 6}}], "vertical_levels": [{"from_charge": "0", "to_charge": "+1", "above_valence_edge_in_hse06_ev": {"mean": 0.35, "standard_deviation": 0.26, "sites": 5}, "below_conduction_edge_in_hse06_ev": {"mean": 3.89, "standard_deviation": 0.23, "sites": 5}, "above_valence_edge_by_site_in_hse06_ev": [0.2, 0.72, 0.5, null, 0.26, 0.08], "notes_on_hse06": ["At 1 of the 6 sites there is no value, as a carrier lay away from the defect, the orbital nearest the gap wasn't the defect's, the changed state wasn't found on it, or a calculation failed. The mean leaves such sites out."]}, {"from_charge": "0", "to_charge": "−1", "above_valence_edge_in_hse06_ev": {"mean": 3.17, "standard_deviation": 0.19, "sites": 6}, "below_conduction_edge_in_hse06_ev": {"mean": 1.07, "standard_deviation": 0.17, "sites": 6}, "above_valence_edge_by_site_in_hse06_ev": [3.18, 3.16, 3.48, 3.23, 3.07, 2.9]}, {"from_charge": "−1", "to_charge": "0", "above_valence_edge_in_hse06_ev": {"mean": 0.74, "standard_deviation": 0.12, "sites": 6}, "below_conduction_edge_in_hse06_ev": {"mean": 3.5, "standard_deviation": 0.11, "sites": 6}, "above_valence_edge_by_site_in_hse06_ev": [0.6, 0.84, 0.93, 0.74, 0.7, 0.65]}], "u_by_charge_in_hse06_ev": {"0": {"mean": -0.95, "standard_deviation": 0.3, "sites": 6}}, "states_in_hse06": [{"charge": "+1", "sites_by_where_its_carriers_lie": {"on or beside the defect": 6}, "sites_where_it_is_the_lowest_of_the_charges_tried_somewhere_in_the_gap": 6, "sites_by_unpaired_electrons": {"0": 6}, "sites_with_a_new_bond_between_anions": {"N–O": 6}, "bonds_of_the_added_N": {"Ti": {"mean_number": 2.5, "mean_length_angstrom": 2.0}, "O": {"mean_number": 1.0, "mean_length_angstrom": 1.42}}, "formation_energy_in_hse06_ev": {"mean": 2.27, "standard_deviation": 0.37, "sites": 6}, "formation_energy_in_r2scan_ev": {"mean": 3.11, "standard_deviation": 0.36, "sites": 6}}, {"charge": "0", "sites_by_where_its_carriers_lie": {"on or beside the defect": 6}, "sites_where_it_is_the_lowest_of_the_charges_tried_somewhere_in_the_gap": 0, "sites_by_unpaired_electrons": {"1": 6}, "sites_by_element_with_most_spin": {"N": 6}, "spin_on_the_added_N_where_the_state_has_unpaired_electrons": {"mean": 0.83, "standard_deviation": 0.02, "sites": 6}, "bonds_of_the_added_N": {"Ti": {"mean_number": 2.7, "mean_length_angstrom": 1.99}}, "formation_energy_in_hse06_ev": {"mean": 5.14, "standard_deviation": 0.13, "sites": 6}, "formation_energy_in_r2scan_ev": {"mean": 5.06, "standard_deviation": 0.13, "sites": 6}}, {"charge": "−1", "sites_where_it_is_the_lowest_of_the_charges_tried_somewhere_in_the_gap": 6, "sites_by_unpaired_electrons": {"0": 6}, "bonds_of_the_added_N": {"Ti": {"mean_number": 2.7, "mean_length_angstrom": 1.91}}, "formation_energy_in_hse06_ev": {"mean": 7.06, "standard_deviation": 0.25, "sites": 6}, "formation_energy_in_r2scan_ev": {"mean": 6.26, "standard_deviation": 0.25, "sites": 6}}], "film": {"cells": 6, "atoms_in_a_cell": {"O": 72, "Ti": 36}, "atoms_of_all_its_cells_by_number_of_bonds_in_r2scan": {"O": {"2": 92, "3": 292, "4": 48}, "Ti": {"4": 3, "5": 57, "6": 137, "7": 19}}, "density_in_r2scan_rvv10_g_per_cm3": 3.85, "static_dielectric_constant_in_r2scan": 33.0, "electronic_dielectric_constant_in_r2scan": 5.6, "gap_in_hse06_ev": 4.24, "gap_in_r2scan_ev": 2.98, "cells_found_to_trap_one_hole_stably_with_nothing_added_in_hse06": "6 of 6", "level_of_that_hole_above_valence_edge_in_hse06_ev": {"mean": 1.12, "standard_deviation": 0.08, "sites": 6}, "cells_found_to_trap_one_electron_stably_with_nothing_added_in_hse06": "6 of 6", "level_of_that_electron_above_valence_edge_in_hse06_ev": {"mean": 3.54, "standard_deviation": 0.08, "sites": 6}}, "run_times": ["a batch of r²SCAN relaxations in our DFT code, 79 runs (108 atoms): 12 to 698 s each on 16 vCPUs (AMD EPYC).", "a batch of HSE06 relaxations in our DFT code, 34 runs (2 to 108 atoms): 13 to 344 s each on 16 vCPUs (AMD EPYC).", "a batch of HSE06 single points in our DFT code, 6 runs (108 atoms): 193 to 301 s each on 16 vCPUs (AMD EPYC)."]}